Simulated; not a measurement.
{"material": "amorphous SiO₂/largely crystalline HfO₂ with an oxide layer of 50% Li and 50% Mg", "family": "dipole layers between amorphous silica and largely crystalline hafnia", "design": {"dopant": "Li", "codopant": "Mg", "share": 50}, "added_cations_1e14_per_cm2": {"Li": 3.63, "Mg": 3.63}, "method": "Learned potentials made this structure. NEP89 quenched the two films, and PET-MAD relaxed them, and then, with every mass set to 25 u, melted the middle of the stack at 5000 K, held it at 3200 K for 4.5 ps, cooled it to 1400 K in 9 ps and then to 100 K, and relaxed it. r²SCAN at 500 eV (PAW, Γ point, dipole correction) then relaxed it for up to 12 steps, towards 0.12 eV/Å. Atoms tagged 0 stayed where the potentials put them, and those tagged 2 moved as one body. The undoped stacks' and crystalline oxides' values were calculated beforehand in the DFT code, with the same PAW files. A threshold shift is the vacuum step of a blank, which is the same stack with a layer of HfO₂, less this stack's.", "check_against_measurements": "This method missed its check: for six elements, differences between mean shifts were 0.32 V off, where 0.25 was allowed and predicting no change gives 0.44. That supports a large change's direction, and not its size. The other quantities are unchecked. No measured shift was compared for Li.", "limits": "There is no silicon channel, gate metal or fixed charge, and the layer was put at the interface by hand. The potentials have no explicit long-range electrostatics. PET-MAD's energies favour large dipoles more than r²SCAN's do, so it probably exaggerates differences between layers. The slab's free faces can set its gap. The melt's height is fixed by an assumed volume for each oxide, which the added thickness mostly repeats.", "note": "This is one small glass. Its step scatters from glass to glass by 0.6 to 1.2 V, depending on the layer, so only the mean of many is a prediction. A state's shares are as the DFT code divides it among the atoms, and another division would give other shares.", "zero_of_the_shifts": "The blank only adds HfO₂ to HfO₂, which should shift nothing, yet its vacuum step lies 0.26 ± 0.05 V from that of the stack with no layer, for an unknown cause. So the zero of these shifts is unsure by about that much, and those from the blank were mostly more negative than the measured ones.", "threshold_shift_of_all_cells_V": {"mean": -0.678, "standard_error": 0.085, "cells": 128, "mean_from_the_stack_with_no_layer": -0.414}, "r2SCAN": {"vacuum_step_hafnia_less_silica_eV": -0.364, "slab_gap_eV": 3.562, "highest_filled_state_shares": {"Si": 0.0, "O": 0.95, "Hf": 0.05, "Mg": 0.0, "Li": 0.0}, "lowest_empty_state_shares": {"Si": 0.0, "O": 0.45, "Hf": 0.54, "Mg": 0.0, "Li": 0.0}, "threshold_shift_V": -0.796, "largest_force_left_eV_per_angstrom": 0.11, "dopants": {"Li": {"effective_coordination_number": 3.12, "oxygen_bond_angstrom": 1.976, "share_of_its_oxygens_on_Si": 0.42, "share_of_its_oxygens_on_Hf": 0.67}, "Mg": {"effective_coordination_number": 4.51, "oxygen_bond_angstrom": 2.047, "share_of_its_oxygens_on_Si": 0.32, "share_of_its_oxygens_on_Hf": 0.79}}, "Si_O_Si_bridges": 44, "oxygens_on_one_Si": 8, "O_O_bonds": 0}, "structure_from_the_learned_potentials": {"cell_angstrom": [10.5, 10.5, 28.0], "elements": "Si Si O O Si O Si O Si Si O O O O O O Si O O Si O O Si O O O O O Si O O O O Si O O Si Si O O Si O Si Si O O Si Si O O O O O O Si O O O O O O O Si O O Si O Si Si O O Si O O O O O O Hf O Hf O O O Hf O O O O O O O Hf O O Hf O O O Hf O Hf Hf Hf Hf O Hf O Hf Hf O Hf O O O O O Hf O O Hf Hf O O Hf Hf O O O O O O O O O Hf Hf O O O Hf O Hf Hf Mg O Li O O O Mg Li Li Li O Mg Mg O", "tags": "01010000111000011101111001001111111001100001110001010110001110011110111022211112211121111122122211112122122121122121211221212111121112221121111211111111111111", "positions_angstrom": [[4.026, 0.804, 6.118], [9.252, 3.957, 10.73], [7.85, 9.579, 5.272], [7.417, 6.743, 10.209], [6.425, 9.243, 6.029], [7.815, 1.216, 8.485], [9.622, 6.257, 5.947], [5.628, 2.714, 8.765], [4.713, 8.426, 10.383], [2.992, 4.303, 11.613], [1.981, 5.586, 11.525], [0.784, 2.546, 5.427], [5.471, 4.987, 5.478], [0.204, 5.222, 5.246], [9.85, 6.064, 7.566], [5.316, 7.758, 9.042], [6.96, 2.162, 9.535], [1.584, 9.748, 9.259], [6.724, 6.075, 7.539], [6.3, 6.458, 9.052], [10.298, 4.404, 9.588], [3.436, 3.878, 10.107], [0.489, 2.996, 12.81], [9.876, 7.841, 5.6], [8.093, 5.905, 5.437], [4.381, 10.016, 10.291], [2.8, 4.302, 5.366], [1.184, 4.244, 7.439], [7.042, 7.201, 11.776], [6.345, 1.466, 10.882], [1.547, 6.331, 9.046], [2.596, 1.487, 9.715], [6.114, 2.772, 13.257], [4.66, 4.004, 9.061], [5.526, 5.199, 9.684], [3.598, 0.368, 7.651], [8.024, 10.09, 8.395], [1.977, 6.826, 10.517], [5.717, 8.159, 11.619], [4.524, 2.376, 5.962], [1.084, 0.961, 5.73], [5.212, 10.276, 5.645], [9.383, 9.387, 5.841], [8.578, 9.777, 11.488], [9.975, 2.765, 11.574], [4.241, 4.585, 12.532], [1.238, 4.073, 5.828], [2.177, 0.593, 8.44], [4.113, 4.438, 7.619], [9.729, 6.464, 17.765], [6.049, 7.687, 5.631], [3.324, 7.651, 10.618], [2.629, 0.649, 5.249], [7.988, 9.638, 9.952], [5.571, 1.591, 12.308], [6.734, 9.429, 7.632], [9.28, 9.691, 7.447], [1.032, 0.646, 7.318], [7.93, 3.364, 10.002], [0.661, 1.701, 13.769], [0.83, 7.891, 11.023], [10.432, 10.447, 5.148], [4.257, 4.004, 6.061], [8.144, 0.352, 12.572], [9.063, 5.189, 11.706], [1.037, 9.51, 10.772], [10.134, 10.11, 11.179], [0.467, 5.274, 8.459], [3.298, 0.569, 10.876], [8.348, 8.233, 12.075], [2.16, 10.255, 11.707], [6.55, 6.152, 5.944], [5.646, 9.696, 22.04], [8.111, 8.277, 20.697], [3.096, 9.82, 22.153], [3.615, 2.996, 14.923], [6.99, 9.619, 14.99], [0.355, 1.084, 20.16], [7.464, 1.154, 14.314], [0.119, 9.848, 22.196], [9.947, 1.273, 21.843], [3.99, 0.388, 17.147], [7.024, 6.176, 18.54], [8.924, 0.875, 15.737], [9.714, 4.611, 21.71], [9.593, 3.996, 16.778], [4.32, 3.056, 17.829], [1.579, 8.264, 16.324], [6.914, 6.216, 13.018], [0.334, 4.829, 20.049], [3.207, 6.478, 22.081], [8.135, 4.425, 20.526], [2.22, 10.295, 16.532], [0.711, 2.936, 21.99], [8.58, 6.303, 22.171], [6.867, 9.882, 20.47], [6.867, 2.907, 18.336], [3.109, 10.427, 14.69], [5.555, 4.833, 20.1], [10.038, 2.483, 15.424], [5.675, 1.221, 20.234], [0.314, 8.176, 17.997], [4.35, 8.16, 21.591], [2.04, 2.932, 20.464], [5.04, 10.156, 15.315], [2.863, 8.187, 20.177], [1.752, 9.883, 20.547], [4.483, 6.272, 17.83], [4.402, 0.973, 21.844], [5.6, 1.442, 18.003], [9.527, 9.571, 17.814], [9.772, 7.952, 21.748], [0.52, 6.363, 22.052], [1.78, 4.98, 16.352], [2.941, 4.725, 20.236], [7.387, 7.706, 16.598], [5.928, 1.664, 22.852], [3.019, 6.686, 16.532], [6.578, 9.962, 18.293], [8.798, 2.883, 22.552], [7.076, 6.252, 20.653], [5.68, 4.496, 18.083], [8.186, 0.793, 21.122], [5.58, 0.364, 13.367], [4.47, 4.86, 21.745], [4.92, 4.344, 14.391], [6.094, 1.293, 15.99], [1.596, 9.844, 18.465], [1.567, 3.135, 18.47], [3.626, 2.937, 21.914], [0.338, 8.11, 20.107], [1.74, 6.511, 18.394], [0.098, 4.125, 13.891], [5.699, 6.689, 22.027], [2.88, 1.069, 20.322], [1.834, 6.387, 20.482], [0.552, 4.788, 17.967], [5.614, 8.145, 19.904], [6.158, 4.216, 22.532], [1.227, 1.508, 16.394], [8.182, 5.803, 16.606], [8.982, 6.186, 14.904], [5.834, 7.853, 17.853], [6.988, 2.73, 21.612], [2.699, 1.626, 13.76], [4.5, 8.432, 16.381], [7.541, 7.747, 14.523], [6.382, 4.796, 16.099], [3.921, 5.929, 14.989], [3.96, 1.602, 11.934], [2.681, 3.028, 16.734], [0.016, 0.669, 18.33], [9.644, 6.904, 11.374], [0.358, 5.575, 14.934], [8.397, 2.962, 14.346], [8.033, 9.754, 16.671], [8.47, 4.866, 13.529], [2.017, 3.157, 12.25]]}, "structure_after_r2SCAN": {"cell_angstrom": [10.5, 10.5, 28.0], "elements": "Si Si O O Si O Si O Si Si O O O O O O Si O O Si O O Si O O O O O Si O O O O Si O O Si Si O O Si O Si Si O O Si Si O O O O O O Si O O O O O O O Si O O Si O Si Si O O Si O O O O O O Hf O Hf O O O Hf O O O O O O O Hf O O Hf O O O Hf O Hf Hf Hf Hf O Hf O Hf Hf O Hf O O O O O Hf O O Hf Hf O O Hf Hf O O O O O O O O O Hf Hf O O O Hf O Hf Hf Mg O Li O O O Mg Li Li Li O Mg Mg O", "tags": "01010000111000011101111001001111111001100001110001010110001110011110111022211112211121111122122211112122122121122121211221212111121112221121111211111111111111", "positions_angstrom": [[4.026, 0.804, 6.118], [9.307, 3.91, 10.731], [7.85, 9.579, 5.272], [7.472, 6.654, 10.197], [6.425, 9.243, 6.029], [7.815, 1.216, 8.485], [9.622, 6.257, 5.947], [5.628, 2.714, 8.765], [4.788, 8.374, 10.402], [3.062, 4.249, 11.61], [2.058, 5.548, 11.564], [0.784, 2.546, 5.427], [5.471, 4.987, 5.478], [0.204, 5.222, 5.246], [9.85, 6.064, 7.566], [5.392, 7.755, 9.042], [6.972, 2.164, 9.532], [1.623, 9.716, 9.236], [6.724, 6.075, 7.539], [6.335, 6.432, 9.06], [10.304, 4.36, 9.556], [3.441, 3.855, 10.082], [0.597, 2.866, 12.756], [9.876, 7.841, 5.6], [8.093, 5.905, 5.437], [4.444, 9.958, 10.309], [2.8, 4.302, 5.366], [1.184, 4.244, 7.439], [7.138, 7.108, 11.764], [6.388, 1.403, 10.845], [1.558, 6.303, 9.073], [2.632, 1.446, 9.733], [6.266, 2.699, 13.207], [4.668, 4.001, 9.054], [5.523, 5.195, 9.683], [3.598, 0.368, 7.651], [8.024, 10.09, 8.395], [2.042, 6.775, 10.536], [5.799, 8.063, 11.624], [4.524, 2.376, 5.962], [1.084, 0.961, 5.73], [5.212, 10.276, 5.645], [9.383, 9.387, 5.841], [8.64, 9.693, 11.442], [10.052, 2.695, 11.532], [4.341, 4.487, 12.497], [1.238, 4.073, 5.828], [2.177, 0.593, 8.44], [4.113, 4.438, 7.619], [9.993, 6.278, 17.706], [6.049, 7.687, 5.631], [3.403, 7.58, 10.588], [2.629, 0.649, 5.249], [8.006, 9.587, 9.93], [5.677, 1.51, 12.298], [6.734, 9.429, 7.632], [9.28, 9.691, 7.447], [1.032, 0.646, 7.318], [7.948, 3.35, 10.033], [0.792, 1.55, 13.687], [0.931, 7.855, 11.081], [10.432, 10.447, 5.148], [4.257, 4.004, 6.061], [8.214, 0.274, 12.513], [9.172, 5.124, 11.741], [1.102, 9.463, 10.756], [10.184, 10.047, 11.114], [0.467, 5.274, 8.459], [3.366, 0.523, 10.875], [8.44, 8.154, 12.05], [2.219, 10.207, 11.692], [6.55, 6.152, 5.944], [5.933, 9.493, 21.99], [8.398, 8.074, 20.647], [3.383, 9.617, 22.103], [3.809, 2.858, 14.872], [7.141, 9.445, 14.936], [0.641, 0.887, 20.114], [7.615, 1.033, 14.292], [0.406, 9.644, 22.146], [10.234, 1.07, 21.793], [4.179, 0.262, 17.082], [7.306, 5.975, 18.477], [9.11, 0.684, 15.655], [10.001, 4.408, 21.66], [9.832, 3.829, 16.731], [4.57, 2.88, 17.807], [1.808, 8.073, 16.274], [7.023, 6.132, 13.021], [0.617, 4.641, 19.998], [3.494, 6.274, 22.031], [8.422, 4.222, 20.476], [2.423, 10.107, 16.484], [0.998, 2.733, 21.94], [8.867, 6.1, 22.121], [7.154, 9.678, 20.42], [7.118, 2.699, 18.261], [3.285, 10.238, 14.642], [5.847, 4.626, 20.045], [10.218, 2.298, 15.388], [5.962, 1.018, 20.184], [0.566, 7.982, 17.95], [4.638, 7.956, 21.542], [2.327, 2.729, 20.414], [5.222, 9.997, 15.277], [3.15, 7.983, 20.127], [2.039, 9.68, 20.497], [4.751, 6.074, 17.77], [4.689, 0.77, 21.794], [5.832, 1.252, 17.973], [9.803, 9.389, 17.706], [10.06, 7.749, 21.698], [0.807, 6.16, 22.002], [2.034, 4.797, 16.31], [3.228, 4.521, 20.186], [7.623, 7.531, 16.544], [6.215, 1.46, 22.802], [3.263, 6.525, 16.51], [6.828, 9.774, 18.244], [9.085, 2.68, 22.502], [7.364, 6.048, 20.604], [5.942, 4.3, 18.027], [8.473, 0.59, 21.072], [5.711, 0.292, 13.358], [4.757, 4.657, 21.696], [5.098, 4.224, 14.333], [6.289, 1.128, 15.955], [1.86, 9.645, 18.424], [1.819, 2.933, 18.418], [3.914, 2.734, 21.865], [0.613, 7.905, 20.056], [2.007, 6.321, 18.346], [0.238, 3.968, 13.87], [5.986, 6.486, 21.978], [3.168, 0.865, 20.273], [2.121, 6.184, 20.433], [0.814, 4.592, 17.918], [5.896, 7.941, 19.856], [6.446, 4.013, 22.482], [1.427, 1.322, 16.308], [8.436, 5.625, 16.565], [9.188, 6.048, 14.845], [6.085, 7.664, 17.806], [7.275, 2.527, 21.562], [2.833, 1.472, 13.774], [4.705, 8.285, 16.4], [7.674, 7.566, 14.509], [6.616, 4.623, 16.027], [4.145, 5.82, 14.94], [4.054, 1.516, 11.955], [2.932, 2.819, 16.705], [0.29, 0.479, 18.298], [9.912, 6.84, 11.876], [0.577, 5.395, 14.916], [8.558, 2.814, 14.339], [8.266, 9.556, 16.595], [8.592, 4.7, 13.543], [2.108, 3.073, 12.195]]}, "run_times": ["melt and quench of 2 cells with the learned potential PET-MAD, 64 runs (158 atoms): 2,810 to 4,881 s each on 4 vCPUs (AMD EPYC, Intel Xeon).", "r²SCAN relaxation, 128 runs (158 atoms): 86 to 916 s each on 16 vCPUs (AMD EPYC, Intel Xeon).", "HSE06 single point, 4 runs (158 atoms): 367 to 1,049 s each on 16 vCPUs (AMD EPYC, Intel Xeon)."]}